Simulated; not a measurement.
{"formula": "NaNbSeS", "space_group": "P6_3mc", "property": "spin–orbit splittings at the band edges", "method": {"name": "r²SCAN with spin–orbit coupling", "program": "dft", "known_error": "In our tests on 11 semiconductors with no atom heavier than tellurium, r²SCAN's split-off energies were typically 5% under the measured ones (in Carrier and Wei, arXiv:cond-mat/0403409), while its gaps are usually too narrow, and its spin splittings have had only one test against measurement (Sakano et al., arXiv:1205.3005)."}, "notes": ["The bands, and so the gap, were made self-consistent with spin–orbit coupling, with no atom moved.", "Coordinates of k are in the reciprocal axes of the conventional cell."], "structure": {"cell": {"a": 3.488, "c": 14.518}, "sites": [["Na", "2a", 0, 0, 0], ["Nb", "2a", 0, 0, 0.2387], ["Se", "2b", "1/3", "2/3", 0.3537], ["S", "2b", "1/3", "2/3", 0.1336]], "relaxed_in": "r²SCAN", "starting_structure": "a calculated one from the Open Quantum Materials Database"}, "values": {"r²SCAN_gap_without_the_coupling_eV": 0.73, "r²SCAN_gap_with_the_coupling_eV": 0.72, "valence_top_at": "Γ", "conduction_bottom_at": "near k = (0.15, 0.15, 0)", "valence_spin_splitting_meV": 0, "valence_spin_splitting_coefficient_α_eV_Å": "under 0.05", "conduction_spin_splitting_meV": 13}, "ground_state": {"method": "r²SCAN", "program": "dft", "energy_above_hull_meV_per_atom": 7, "magnetic_order": "none"}, "notes_on_the_results": {"notes": ["Without the coupling, neither edge is a threefold level that lies clear of the other bands, so no split-off energy is given.", "Spins at the valence edge: the band's two branches lie within 1 meV of each other. Near Γ they have no splitting that is linear in k, or one with a coefficient under 0.05 eV Å. The fit gives about 0.035, which is too small to be resolved here.", "Spins at the conduction edge: the band's two branches lie 13 meV apart. The edge is a valley away from the k-points at which time reversal makes them meet, so it has no linear coefficient.", "The remaining notes are on the crystal's structure and ground state.", "At its size, the gap in r²SCAN is typically 20 to 40% too narrow, by our tests, and can be under half the real one."]}, "run_times": {"this_property": ["r²SCAN+SOC single point with band energies (8 atoms, 128 k-points, with a search for the band edges over many further k-points): 22 s on 16 vCPUs (Intel Xeon)."]}}